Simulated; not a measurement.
{"formula": "Cs2PbZrO4", "space_group": "Pmmn", "property": "electric field gradients and quadrupole couplings", "method": {"name": "r²SCAN", "program": "dft", "known_error": "In our tests on 74 crystals, 83 quadrupole couplings of various elements lay typically 10% from the measured ones, and within 25% four times in five, though small ones can be far off."}, "notes": ["The gradients are for atoms at rest. Vzz is the tensor's principal value of largest size. A coupling is the size of eQVzz/h, for the isotope's tabulated quadrupole moment Q (Stone, IAEA, INDC(NDS)-0833, 2021). A site's number counts its element's sites in the structure's order.", "Spin–orbit coupling is left out, which can move the gradients at and beside Pb. In our tests it moved some heavy elements' by next to nothing, and Bi's in Bi₂Se₃ by over half.", "We haven't compared a gradient at Pb with measurement, so the known error doesn't cover it.", "The remaining notes are on the crystal's structure and ground state.", "The gap in r²SCAN is typically 20 to 30% too narrow, by our tests.", "With spin–orbit coupling a gap in r²SCAN is usually too narrow, so it needn't be nearer the real one than the gap without."], "caution": "Some of these results are doubtful; see the notes after them.", "values": {"sites": {"Cs": {"Vzz_1e21_V_per_m2": 12.8, "asymmetry": 0.08, "isotope": "133Cs", "quadrupole_coupling_size_MHz": 1.06, "highest_NQR_line_MHz": 0.227}, "Pb": {"Vzz_1e21_V_per_m2": -34.2, "asymmetry": 0.84}, "Zr": {"Vzz_1e21_V_per_m2": -6.03, "asymmetry": 0.1, "isotope": "91Zr", "quadrupole_coupling_size_MHz": 25.7, "highest_NQR_line_MHz": 7.69}, "O1": {"Vzz_1e21_V_per_m2": -2.62, "asymmetry": 0.7, "Vzz_axis": "at 27° to its shortest bond (to Zr)", "isotope": "17O", "quadrupole_coupling_size_MHz": 1.62, "highest_NQR_line_MHz": 0.451}, "O2": {"Vzz_1e21_V_per_m2": 4.3, "asymmetry": 0.34, "Vzz_axis": "along its bonds to Pb and Zr", "isotope": "17O", "quadrupole_coupling_size_MHz": 2.66, "highest_NQR_line_MHz": 0.782}}}, "structure": {"origin_choice": 2, "cell": {"a": 6.432, "b": 8.386, "c": 6.954}, "sites": [["Cs", "4e", 0.25, 0.0093, 0.2224], ["Pb", "2a", 0.25, 0.25, 0.7348], ["Zr", "2b", 0.25, 0.75, 0.6466], ["O", "4e", 0.25, 0.555, 0.7979], ["O", "4f", 0.0035, 0.25, 0.5187]], "relaxed_in": "r²SCAN", "starting_structure": "a calculated one from the Alexandria database"}, "ground_state": {"method": "r²SCAN", "program": "dft", "energy_above_hull_meV_per_atom": 78, "magnetic_order": "none"}, "notes_on_the_results": {"notes": ["By Löwdin's projections, O1's p orbital along the axis of Vzz holds 1.66 electrons, and the two across it 1.64 each on average; O2's p orbital along the axis of Vzz holds 1.55 electrons, and the two across it 1.71 each on average. These counts move charge from anions to cations, so they compare only between sites with like neighbours, and to about 0.03 electron. In our tests an imbalance of under 0.2 electron followed the gradient poorly.", "Where the asymmetry is near 1, Vzz's sign and axis say little."]}, "run_times": {"this_property": ["r²SCAN single point with electric field gradients (16 atoms, 120 k-points): 36 s on 4 vCPUs (Intel Xeon).", "r²SCAN single point (16 atoms, 120 k-points): 51 s on 4 vCPUs (Intel Xeon).", "Together these used 5.8 vCPU-minutes."]}}